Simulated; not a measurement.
{"formula": "V2Mn4Al3C3", "space_group": "C2/c", "property": "relaxed structure and formation energy", "method": {"name": "r²SCAN", "program": "dft", "known_error": "On magnetic metals in our tests, it missed measured formation enthalpies by 0.08 eV per atom and volumes by 2% on average. Its competing phases and elements may have used any of our builds. Put on one zero, their energies agreed within 0.13 meV per atom in nine of ten, but about one magnetic run in fifty ended in another state."}, "notes": ["A learned potential took the relaxation's first steps, and DFT finished it. No distortion of lower symmetry was looked for, except any that an order of spins or orbitals brings, so the crystal may be unstable against one.", "The hull is built from a list of measured and predicted phases of these elements, in the same method. Most of those were relaxed by a learned potential and then loosely by DFT, which in a few left the potential's cell as it was.", "In our tests the cohesive energies of 22 transition metals missed by 0.4 eV per atom on average, and a compound carries its elements' errors in proportion.", "The states at the Fermi level are averaged over about 0.1 eV.", "A label such as Mn1 counts that element's sites, in the structure's order.", "Our list of phases has no other structure of this formula, so none was compared.", "r²SCAN can give a metal moments that are too large, or that the real one lacks, and can choose the wrong order."], "structure": {"cell": {"a": 8.645, "b": 5.002, "c": 13.184, "beta": 102.78}, "sites": [["V", "8f", 0.0572, 0.0851, 0.9167], ["Mn", "8f", 0.1127, 0.4185, 0.0886], ["Mn", "8f", 0.2195, 0.4151, 0.4114], ["Al", "4e", 0, 0.5816, 0.25], ["Al", "8f", 0.1672, 0.0836, 0.2503], ["C", "4c", 0.25, 0.25, 0], ["C", "8f", 0.083, 0.2491, 0.5]], "relaxed_in": "r²SCAN", "before_relaxation": {"source": "a calculated one from the Open Quantum Materials Database", "space_group": "C2/c", "cell": {"a": 8.56, "b": 4.942, "c": 12.774, "beta": 102.85}, "sites": [["V", "8f", 0.0527, 0.0833, 0.9073], ["Mn", "8f", 0.1106, 0.4167, 0.081], ["Mn", "8f", 0.2229, 0.4171, 0.419], ["Al", "4e", 0, 0.5436, 0.25], ["Al", "8f", 0.1869, 0.1044, 0.2498], ["C", "4c", 0.25, 0.25, 0], ["C", "8f", 0.0832, 0.2498, 0.5]]}}, "values": {"formation_energy_eV_per_atom": -0.298, "energy_above_hull_meV_per_atom": 80, "cohesive_energy_eV_per_atom": 4.95, "band_gap_eV": 0.0, "states_at_fermi_level_per_eV_per_atom": 0.49, "unenhanced_sommerfeld_coefficient_mJ_per_K2_per_mol_of_atoms": 1.16, "density_g_per_cm3": 5.24, "volume_Å3_per_atom": 11.58, "magnetic_order": "antiferromagnetic", "kind_of_order_is_decided_in_this_method": true, "net_moment_μB_per_formula_unit": 0.0, "dimensions_of_bonding": 3, "is_polar": false, "nearest_neighbours_Å": {"V–C": 1.96, "Mn–C": 2.01, "Mn–Al": 2.65}, "neighbours": {"V": "3 C (1 at 1.96, 1 at 1.98 and 1 at 1.99 Å), 3 Al (1 at 2.71, 1 at 2.72 and 1 at 2.73 Å), 1 V at 2.74 Å and 8 Mn at 2.77 to 2.91 Å", "Mn1 and Mn2": "3 C at 2.01 to 2.03 Å, 3 Al at 2.65 to 2.67 Å, 4 V at 2.77 to 2.91 Å and 5 Mn at 2.81 to 2.91 Å", "Al1 and Al2": "4 Mn at 2.65 to 2.67 Å, 2 V at 2.71 to 2.73 Å and 6 Al at 2.88 to 2.90 Å [anticuboctahedron]", "C1": "2 V at 1.96 Å and 4 Mn (2 at 2.02 and 2 at 2.03 Å) [CV₂Mn₄ octahedron]", "C2": "2 V at 1.98 and 1.99 Å and 4 Mn (1 at 2.01 and 3 at 2.02 Å) [CV₂Mn₄ octahedron, angles 87 to 93°]"}, "lowest_mixture_of_other_formulas": [{"formula": "MnAl", "space_group": "P4/mmm", "share_of_atoms": 0.333, "formation_energy_eV_per_atom": -0.324, "structure_is_from": "the Materials Project"}, {"formula": "Mn2AlC", "space_group": "P6_3/mmc", "share_of_atoms": 0.333, "formation_energy_eV_per_atom": -0.203, "structure_is_by_analogy": true}, {"formula": "V6C5", "space_group": "P3_112", "share_of_atoms": 0.306, "formation_energy_eV_per_atom": -0.662, "structure_is_from": "the Materials Project"}, {"formula": "C", "share_of_atoms": 0.028}], "energy_above_that_mixture_meV_per_atom": 80}, "notes_on_the_results": {"notes": ["Through its 3 C, V shares edges with 1 V and 2 Mn, and corners with 1 V (V–C–V 180°) and 8 Mn. Through its 3 C, each Mn shares edges with 1 V and 2 Mn, and corners with 4 V and 5 Mn (Mn–C–Mn 91 to 180°). That count leaves out Al.", "The formation energy is relative to bcc V, antiferromagnetic δ-Mn (lower in r²SCAN than its usual form), fcc Al and graphite."]}, "run_times": {"relaxation_and_ground_state": ["The learned potential PET-OMat, first guess at the structure, which DFT may not use (24 atoms): 10 s on 4 vCPUs (AMD EPYC).", "r²SCAN single point (24 atoms, 36 k-points, spin-polarised): 31 s on 4 vCPUs (Intel Xeon).", "r²SCAN single point, 61 runs: from 11 s (24 atoms, 192 k-points, light settings) to 1.7 min (24 atoms, 363 k-points, spin-polarised) on 16 vCPUs, summing to 40 min.", "r²SCAN relaxation, 7 runs: from 16 s (24 atoms, 160 k-points, 9 steps) to 2.6 min (24 atoms, 160 k-points, spin-polarised, 6 steps) on 16 vCPUs, summing to 7.3 min.", "r²SCAN single point (24 atoms, 192 k-points, spin-polarised, light settings): 4.7 min on 16 vCPUs (Intel Xeon).", "r²SCAN single point with band energies (24 atoms, 363 k-points, bands at 418 k-points, spin-polarised): 2.0 min on 16 vCPUs (Intel Xeon).", "Together these used 14 vCPU-hours."]}}